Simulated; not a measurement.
{"formula": "Cs3CoO4", "space_group": "Pnma", "property": "magnetic ground state among collinear orders", "method": {"name": "r²SCAN+U (U = 2.3 eV on Co)", "program": "dft", "known_error": "On oxides and halides with a U in our tests, it told rightly whether a magnet has a net moment or is an antiferromagnet in 158 of 184, missed measured ordered moments by 0.3 μB on average, and gave an order to 10 of 11 that really have none. Its competing phases and elements may have used any of our builds. Put on one zero, their energies agreed within 0.13 meV per atom in nine of ten, but about one magnetic run in fifty ended in another state."}, "notes": ["The moments are spins alone, and a site's is that within a sphere whose radius is about 0.4 of its atom's shortest bond.", "A label such as O1 counts that element's sites, in the structure's order.", "In our tests on oxides, the gap in r²SCAN with a U missed measured ones by 0.5 eV on average, and was about as often too wide as too narrow."], "caution": "Some of these results are doubtful; see the notes after them.", "values": {"magnetic_order": "ferromagnetic", "kind_of_order_is_decided_in_this_method": false, "net_moment_μB_per_formula_unit": 4.0, "magnetisation_T": 0.26, "site_moments_μB": {"Co": 2.36, "O1": 0.3, "O2": 0.3, "O3": 0.28}, "list_of_orders": [{"order": "spins opposed in none of the Co–Co pairs at 5.79 Å, none at 6.01 Å and half at 6.37 Å", "energy_meV_per_magnetic_atom": -0.1}, {"order": "spins opposed in half of the Co–Co pairs at 5.79 Å, half at 6.01 Å and all at 6.37 Å", "energy_meV_per_magnetic_atom": -0.1}, {"order": "parallel spins", "energy_meV_per_magnetic_atom": 0}, {"order": "spins opposed in none of the Co–Co pairs at 5.79 Å, none at 6.01 Å and all at 6.37 Å", "energy_meV_per_magnetic_atom": 0.1}, {"order": "spins opposed in all of the Co–Co pairs at 5.79 Å, none at 6.01 Å and half at 6.37 Å", "energy_meV_per_magnetic_atom": 0.2}]}, "structure": {"cell": {"a": 8.242, "b": 10.219, "c": 8.441}, "sites": [["Cs", "4c", 0.1861, 0.25, 0.0675], ["Cs", "8d", 0.0239, 0.5373, 0.2791], ["Co", "4c", 0.2308, 0.25, 0.5092], ["O", "4c", 0.0428, 0.25, 0.4156], ["O", "4c", 0.2402, 0.25, 0.7159], ["O", "8d", 0.189, 0.5987, 0.9604]], "relaxed_in": "r²SCAN+U (U = 2.3 eV on Co)", "starting_structure": "a calculated one from the Alexandria database"}, "ground_state": {"method": "r²SCAN+U", "program": "dft", "energy_above_hull_meV_per_atom": 37}, "notes_on_the_results": {"notes": ["By their coarse meshes of k-points, the list's energies can be several meV off.", "The lowest orders that were compared lie within 1 meV per magnetic atom of each other, so in this method the crystal would order only below about 10 K, if at all, unless other pairs of spins couple more strongly.", "The magnetic order is undecided, since the lowest states are too close to rank with confidence. One of them has opposed spins and no net moment, and the values are for another.", "This is the lowest state found from 12 collinear starts. The list's distances and energies, per Co, are from rougher runs with fewer k-points, on the structure relaxed from parallel spins. The differences below zero are too small for those runs to tell, and the lowest had no final run. In the rougher runs, an opposed order at +0.7 meV per Co has a gap in r²SCAN+U that is 0.09 eV wider than parallel spins'. The list leaves out further states, from +0.1 up.", "The electrons with a U may settle in several states, and this is the lowest that a search found in this cell."]}}